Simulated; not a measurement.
{"formula": "V3Br7Cl", "space_group": "P3m1", "property": "Bader charges", "method": {"name": "r²SCAN+U+rVV10 (U = 1 eV on V), with Bader's analysis of the density", "program": "our DFT code", "known_error": "In our tests on over 100 crystals, our DFT code's and VASP's mean charges of an element differed by 0.01 e in the median, and by about 0.3 e at most, in perchlorates, where our DFT code's match a calculation with all the electrons."}, "notes": ["A Bader charge is not an oxidation state: in a salt it's usually smaller, and in an alloy it also counts how the atoms share the space.", "Our own script averages the atoms' charges, and gives any maximum of the density on a bond between two like atoms of a non-metal or metalloid to those atoms.", "Electrons between the atoms, as in an electride, count as an atom's unless the density has a maximum there.", "The remaining notes are on the crystal's structure and ground state.", "r²SCAN+U+rVV10 can choose the wrong magnetic order, or give one to a crystal that really has none."], "caution": "The crystal's structure or ground state is in some doubt; see the notes after the results.", "structure": {"cell": {"a": 7.394, "c": 6.034}, "sites": [["V", "3d", 0.1682, 0.8318, 0], ["Br", "1a", 0, 0, 0.2476], ["Br", "3d", 0.4954, 0.5046, 0.2389], ["Br", "3d", 0.8371, 0.1629, 0.7651], ["Cl", "1b", "1/3", "2/3", 0.7774]], "relaxed_in": "r²SCAN+U+rVV10 (U = 1 eV on V)", "starting_structure": "a guess, made by putting other elements into another crystal's structure, and relaxing or resizing it with learned potentials"}, "values": {"mean_charges_e": {"V": 1.55, "Br": -0.57, "Cl": -0.68}, "mean_basin_volumes_Å3": {"V": 10.7, "Br": 32.4, "Cl": 26.7}}, "ground_state": {"method": "r²SCAN+U+rVV10", "program": "our DFT code", "energy_above_hull_meV_per_atom": 16, "magnetic_order": "ferromagnetic", "kind_of_order_is_decided_in_this_method": false}, "notes_on_the_results": {"notes": ["The remaining notes are on the crystal's structure and ground state.", "The magnetic order is undecided, since the lowest states are too close to rank with confidence.", "The ground state's Fermi level lies about 0.3 eV above a gap of about 0.6 eV, with 1 electron between them for every 11 atoms.", "The crystal comes out as a metal with its U, which suits insulators: a U favours moments, and an order of charges or orbitals that would open a gap can be missed."]}, "run_times": {"this_property": ["Our DFT code, r²SCAN+U+rVV10 single point with Bader charges (11 atoms, 384 k-points, spin-polarised): 75 s on 16 vCPUs (Intel Xeon)."]}}